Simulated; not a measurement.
{"title": "Ordered monolayers of R–PO(OH)₂ (R = undecyl) on bare monoclinic WO₃(001)", "method": "Plane-wave PAW DFT in VASP 6.6.1, at 0 K with no vibrations. rev-vdW-DF2 relaxed the structures, and r²SCAN+rVV10, optB88-vdW and BEEF-vdW are single points on those. The three vdW-DFs use VASP's recommended PAW datasets at 500 eV, and r²SCAN+rVV10 harder ones at 600 eV. The single points have real-space projectors, a dipole correction and on a metal a finer mesh of k-points than the relaxations. Smearing is Gaussian, of 0.15 eV on a metal and otherwise 0.03, and energies are extrapolated to none. At each density, rigid molecules with extended chains were packed from random starts, the learned potential PET-MAD-S with D3 relaxed and varied the best of those, and DFT relaxed the lowest few. The free molecule is the lowest of up to four conformers, with its chain extended. A second search on the potential began from the lowest arrangements of the heads and their protons that it had found with ethyl tails.", "known_errors": "This kind of calculation missed our marks against measured monolayers, each of which was compared at its measured density, or else at the one with the lowest energy per molecule. For 33 layers the change of work function was off by 0.5 to 0.6 eV (69 to 87%, by the functional), mostly too negative, which is about as poor as guessing one value. Only 8 of those were measured from a clean face, and there rev-vdW-DF2 was off by 0.4 eV (56%). The tilts of 22 were off by 23° (109%), mostly too large. The thicknesses of 13 were off by 18%, and the densities of 18 by 19%, both mostly too small. The energies are unchecked. A second, harder search of 55 random layers found a packing over 0.1 eV lower for 3 of them, by up to 0.3 eV (16%). It moved their changes of work function, which depend strongly on the packing, by about 0.14 eV (12%) on average, and by up to 1.6 eV. Finer k-points moved 16 layers' energies by at most 0.02 eV (0.3% on average). The layer is a perfect crystal with at most three molecules in its cell, on a flat face. So small a cell can space the heads unevenly, which overstates a layer's crowding. A real layer has disordered chains, domains and pinholes, and may rebuild the face, as thiolates do on Cu, Ag and Au by binding adatoms. The search started from the stated form of the head, with acidic protons free to move, so another form may be lower. No barrier to forming the layer, or to its falling apart, was calculated. The energies leave out the entropy that a gas loses on binding, and any solvent, so they don't by themselves say which density forms. ", "face": {"name": "bare monoclinic WO₃(001)", "made": "The slab was cut from the bulk crystal, with 4 layers of octahedra, of which the lowest 2 are held. Half of the outer W keep their upright O. Its back is bare and relaxed. It keeps the lattice constants of r²SCAN+rVV10, and was relaxed again in each layer's own cell.", "caveat": "The crystal's relaxed lattice is up to 2.5% from the measured one (Acta Cryst. B 25, 1420), and the slab's W planes lie 3 to 4% further apart than in that relaxed crystal."}, "molecule": {"formula": "C₁₁H₂₅O₃P", "smiles": "OP(=O)(O)CCCCCCCCCCC", "R": "undecyl"}, "equation": "R–PO(OH)₂ → RPO₃H* + H*", "notation": "* marks what is on the face, and a negative energy is downhill from the clean face and the gas. The H* is on one of the face's anions. A tilt is from the face's normal, and the thickness runs from the clean face's highest atom to each molecule's highest, both other than H, and is averaged over the cell's molecules. The change of work function is that of the vacuum level over the face, against that under the slab. It leaves out band bending.", "layers": [{"molecules_per_nm²": 3.69, "area_per_molecule_Å²": 27.1, "molecules_in_the_cell": 2, "k_points": "2×2", "energy_of_the_equation_per_molecule_eV": {"rev-vdW-DF2": -2.73, "r²SCAN+rVV10": -2.89, "optB88-vdW": -3.25, "BEEF-vdW": -1.95}, "energy_per_area_in_rev-vdW-DF2_eV_per_nm²": -10.1, "change_of_work_function_eV": {"rev-vdW-DF2": -1.76, "r²SCAN+rVV10": -1.78, "optB88-vdW": -1.77, "BEEF-vdW": -1.76}, "tilt_of_each_tail_degrees": [50, 50], "thickness_Å": 10.8, "gauche_bonds_within_the_cell's_tails": 0, "each_molecule's_bonds_to_the_face_Å": ["O–W 2.18", "O–W 2.18"], "packings_relaxed_with_the_potential": 476, "DFT's_other_packings_above_it_eV_per_molecule": [0.0, 0.02], "doubts": ["Some of these results are doubtful; see the notes after them."], "notes_on_the_results": {"doubts": ["Protons moved as it relaxed. In each cell the molecules have given none to the face, where by the equation they give 2. The values are of the relaxed structure."]}}, {"molecules_per_nm²": 1.84, "area_per_molecule_Å²": 54.2, "molecules_in_the_cell": 1, "k_points": "2×2", "energy_of_the_equation_per_molecule_eV": {"rev-vdW-DF2": -2.74, "r²SCAN+rVV10": -2.86, "optB88-vdW": -3.2, "BEEF-vdW": -2.21}, "energy_per_area_in_rev-vdW-DF2_eV_per_nm²": -5.0, "change_of_work_function_eV": {"rev-vdW-DF2": -1.24, "r²SCAN+rVV10": -1.25, "optB88-vdW": -1.24, "BEEF-vdW": -1.24}, "tilt_of_each_tail_degrees": [70], "thickness_Å": 6.4, "gauche_bonds_within_the_cell's_tails": 0, "each_molecule's_bonds_to_the_face_Å": ["O–W 2.14"], "packings_relaxed_with_the_potential": 239, "DFT's_other_packings_above_it_eV_per_molecule": [0.0, 0.01], "doubts": ["Some of these results are doubtful; see the notes after them."], "notes_on_the_results": {"doubts": ["Protons moved as it relaxed. In each cell the molecules have given none to the face, where by the equation they give 1. The values are of the relaxed structure."]}}], "between_the_densities": {"molecules_per_nm²_with_the_lowest_energy_per_molecule": {"rev-vdW-DF2": 1.84, "r²SCAN+rVV10": 3.69, "optB88-vdW": 3.69, "BEEF-vdW": 1.84}, "one_density_is_within_0.05_eV_of_the_lowest_in_every_method": false, "energy_of_each_added_molecule_eV": {"from 1.84 to 3.69 per nm²": {"rev-vdW-DF2": -2.7, "r²SCAN+rVV10": -2.9, "optB88-vdW": -3.3, "BEEF-vdW": -1.7}}, "note": "An added molecule's energy is a small difference between two layers, which magnifies their errors several times."}, "structure_of_one_layer": {"molecules_per_nm²": 3.69, "cell_Å": [[5.187, 5.208, 0.0], [-5.229, 5.208, 0.0], [0.0, 0.0, 54.0]], "atoms_Å": ["O -0.80 6.32 1.00 held", "O -1.10 1.44 1.01 held", "O 2.88 4.85 2.70 held", "O -2.56 7.49 2.78 held", "O -4.86 5.13 2.78 held", "W 4.05 6.33 2.66 held", "W -1.08 6.26 2.66 held", "O -2.29 4.81 2.75 held", "O 0.05 7.77 3.19 held", "W -3.74 3.76 3.41 held", "W 1.56 3.66 3.41 held", "O 0.37 5.11 3.17 held", "O 2.63 7.51 3.17 held", "O 0.11 2.53 3.24 held", "O 4.07 5.95 4.96 held", "O -1.42 6.23 4.98 held", "O 1.92 3.69 5.10 held", "O -3.69 4.07 5.10 held", "O 0.40 7.39 6.67 held", "O -2.21 2.54 6.73 held", "O 0.05 4.71 6.72 held", "W -1.01 6.20 6.66 held", "W -1.07 1.10 6.66 held", "O 0.46 2.13 6.73 held", "O 2.63 5.15 7.22 held", "W 1.60 3.62 7.29 held", "W -3.71 3.69 7.29 held", "O -0.02 9.96 7.22 held", "O -2.19 7.70 7.23 held", "O -2.53 5.11 7.28 held", "O -0.68 6.24 8.86 held", "O -0.98 1.37 8.87 held", "O 1.50 8.45 9.00", "O 1.21 3.57 9.01", "O 3.14 4.64 10.55", "O -2.55 7.24 10.67", "O -4.62 5.13 10.65", "W 4.22 6.16 10.60", "W -1.02 6.16 10.60", "O -2.03 4.60 10.62", "O 0.02 7.75 11.13", "W 1.59 8.75 11.15", "W 1.60 3.58 11.15", "O 0.57 5.16 11.07", "O 2.66 7.22 11.10", "O 0.08 2.50 11.20", "O 4.20 5.82 12.78", "O -1.24 6.04 12.79", "O 1.99 3.62 12.88", "O -3.50 3.89 12.88", "O 0.66 7.15 14.47", "O -1.94 2.48 14.57", "O 0.12 4.51 14.68", "W -0.89 6.13 14.53", "W 4.29 6.15 14.52", "O 0.70 1.92 14.54", "O 2.72 5.10 15.03", "W 1.71 3.52 15.04", "W 1.65 8.76 15.02", "O 0.07 9.73 14.95", "O -1.94 7.68 14.88", "O -2.46 5.07 15.08", "O 1.68 8.37 16.76", "O 1.58 3.32 16.80", "O 4.46 6.39 16.68", "P 3.85 5.85 17.97", "O 3.68 4.29 18.02", "O 2.41 6.44 18.23", "C 4.86 6.21 19.42", "C 5.63 4.99 19.94", "C 6.55 5.32 21.11", "C 7.32 4.09 21.60", "C 8.28 4.38 22.76", "C 9.01 3.13 23.24", "C 9.98 3.40 24.40", "C 10.69 2.14 24.88", "C 11.65 2.37 26.04", "C 12.34 1.09 26.53", "C 13.30 1.33 27.69", "H 2.07 7.15 17.58", "H 4.17 6.59 20.19", "H 5.54 7.03 19.15", "H 4.91 4.21 20.26", "H 6.22 4.54 19.13", "H 7.26 6.12 20.81", "H 5.96 5.74 21.95", "H 7.89 3.67 20.75", "H 6.60 3.31 21.91", "H 9.01 5.15 22.45", "H 7.71 4.82 23.60", "H 9.58 2.69 22.40", "H 8.27 2.37 23.55", "H 9.42 3.85 25.25", "H 10.72 4.15 24.10", "H 11.24 1.69 24.04", "H 9.94 1.38 25.18", "H 12.42 3.11 25.74", "H 11.11 2.84 26.89", "H 11.56 0.36 26.82", "H 12.88 0.63 25.68", "H 12.77 1.73 28.57", "H 14.08 2.05 27.42", "H 13.80 0.39 28.00", "O -0.59 6.20 16.69", "P -1.32 5.80 17.95", "O -1.57 4.25 18.10", "O -2.75 6.44 18.08", "C -0.39 6.19 19.44", "C 0.40 4.99 19.98", "C 1.33 5.34 21.14", "C 2.11 4.11 21.62", "C 3.07 4.40 22.77", "C 3.81 3.15 23.25", "C 4.77 3.41 24.41", "C 5.48 2.15 24.89", "C 6.44 2.38 26.06", "C 7.14 1.11 26.53", "C 8.10 1.34 27.70", "H -3.07 7.20 17.48", "H -1.12 6.54 20.19", "H 0.28 7.04 19.21", "H -0.31 4.21 20.31", "H 1.00 4.54 19.17", "H 2.03 6.14 20.83", "H 0.74 5.75 21.99", "H 2.68 3.69 20.76", "H 1.40 3.33 21.93", "H 3.81 5.17 22.46", "H 2.51 4.84 23.62", "H 4.37 2.71 22.40", "H 3.07 2.38 23.55", "H 4.22 3.86 25.26", "H 5.52 4.17 24.11", "H 6.04 1.70 24.05", "H 4.73 1.39 25.19", "H 7.21 3.13 25.76", "H 5.89 2.84 26.90", "H 6.37 0.36 26.82", "H 7.68 0.66 25.68", "H 7.56 1.73 28.58", "H 8.87 2.08 27.43", "H 8.61 0.41 28.00", "H 2.85 9.08 17.55", "H 2.84 3.95 17.55"]}, "run_times": ["rev-vdW-DF2 relaxation of a molecule in VASP, with the learned potential PET-MAD-S choosing the steps, 4 runs (40 atoms): 436 to 760 s each on 32 vCPUs (AMD EPYC).", "single points of a molecule in VASP, in rev-vdW-DF2, optB88-vdW, BEEF-vdW (40 atoms): 299 s on 32 vCPUs (Intel Xeon).", "single points of a molecule in VASP, in r²SCAN+rVV10 (40 atoms): 511 s on 32 vCPUs (AMD EPYC).", "search over packings with the learned potential PET-MAD-S and D3, 10 runs (90 to 144 atoms): 828 to 1,491 s each on 32 vCPUs (AMD EPYC, Intel Xeon).", "rev-vdW-DF2 relaxation in VASP, with the learned potential PET-MAD-S choosing the steps, 9 runs (64 to 144 atoms): 1,109 to 5,373 s each on 32 vCPUs (AMD EPYC, Intel Xeon).", "single points in VASP, in rev-vdW-DF2, optB88-vdW, BEEF-vdW, 3 runs (64 to 144 atoms): 714 to 1,164 s each on 32 vCPUs (AMD EPYC).", "single points in VASP, in r²SCAN+rVV10, 3 runs (64 to 144 atoms): 1,304 to 1,702 s each on 32 vCPUs (AMD EPYC, Intel Xeon).", "single points in VASP, in rev-vdW-DF2, with spin, 2 runs (104 to 144 atoms): 551 to 1,027 s each on 32 vCPUs (AMD EPYC).", "search over packings with the learned potential PET-MAD-S and D3, 10 runs (77 to 104 atoms): 427 to 1,042 s each on 16 vCPUs (AMD EPYC)."]}